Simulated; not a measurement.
{"formula": "C16H14Cl2Mo2N6O5", "space_group": "P-1", "property": "band gap", "method": {"name": "HSE06, without phonons or spin–orbit coupling, but for the values that name the coupling", "program": "dft", "known_error": ""}, "notes": ["Coordinates of k are in the reciprocal axes of the conventional cell."], "values": {"band_gap_eV": 2.96, "gap_type": "indirect", "valence_top_at": "zone-boundary point k = (0.5, 0, 0)", "conduction_bottom_at": "zone-boundary point k = (0.5, 0, 0.5)", "least_direct_gap_eV": 3.0, "least_direct_gap_at": "zone-boundary point k = (0.5, 0.5, 0)", "band_gap_with_spin_orbit_eV": 2.96}, "structure": {"cell": {"a": 7.573, "b": 7.721, "c": 9.938, "alpha": 69.36, "beta": 83.63, "gamma": 73.86}, "sites": [["Mo", "2i", 0.1041, 0.0454, 0.1428], ["C", "2i", 0.0409, 0.6225, 0.2855], ["C", "2i", 0.0482, 0.5229, 0.6533], ["C", "2i", 0.2131, 0.1514, 0.6737], ["C", "2i", 0.226, 0.4771, 0.6013], ["C", "2i", 0.2278, 0.5901, 0.2293], ["C", "2i", 0.3099, 0.2888, 0.6109], ["C", "2i", 0.3636, 0.4236, 0.23], ["C", "2i", 0.4865, 0.5112, 0.8388], ["O", "1a", 0, 0, 0], ["O", "2i", 0.0702, 0.7708, 0.8367], ["O", "2i", 0.2791, 0.1401, 0.0483], ["N", "2i", 0.0415, 0.1944, 0.7245], ["N", "2i", 0.2924, 0.745, 0.1645], ["N", "2i", 0.4649, 0.6809, 0.1238], ["H", "2i", 0.0214, 0.3313, 0.3537], ["H", "2i", 0.2721, 0.0024, 0.6839], ["H", "2i", 0.2969, 0.5889, 0.5522], ["H", "2i", 0.3533, 0.2776, 0.2735], ["H", "2i", 0.3499, 0.586, 0.8623], ["H", "2i", 0.4489, 0.2463, 0.5723], ["H", "2i", 0.4569, 0.2274, 0.9341], ["Cl", "2i", 0.2201, 0.969, 0.3796]], "relaxed_in": "r²SCAN+rVV10", "starting_structure": "a measured one from the Crystallography Open Database"}, "ground_state": {"method": "r²SCAN+rVV10", "program": "dft", "energy_above_hull_meV_per_atom": 232, "band_gap_eV": 2.25, "magnetic_order": "none"}, "notes_on_the_results": {"notes": ["Spin–orbit coupling doesn't change the gap in r²SCAN on this structure, and so is taken not to change HSE06's."]}, "run_times": {"this_property": ["HSE06 single point with band energies (45 atoms, 18 k-points, bands at 7 k-points): 17 s on 32 vCPUs (AMD EPYC).", "r²SCAN single point, 2 runs (45 atoms): 7 s (18 k-points) and 15 s (90 k-points) on 16 vCPUs (AMD EPYC).", "r²SCAN single point with band energies, 3 runs (45 atoms, 18 k-points): from 10 s (bands at 15 k-points) to 17 s (bands at 83 k-points) on 16 vCPUs (AMD EPYC), summing to 44 s.", "r²SCAN+SOC single point with band energies (45 atoms, 18 k-points, with a search for the band edges over many further k-points): 37 s on 16 vCPUs (AMD EPYC).", "Together these used 37 vCPU-minutes.", "Of these, the runs added for a study of the band edges with spin–orbit coupling (methods run: r²SCAN, r²SCAN+SOC) used 27 vCPU-minutes.", "A calculation may also rest on runs that weren't added for it."]}}